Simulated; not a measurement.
{"fragment": "CH3N(C)CH2CN(CH2)CH3", "formula": "C6H10N2", "face": "Ni(111)", "about": "Part of a network of reactions for the thermal atomic layer deposition of Ni on itself. The slab was cut from the crystal at rev-vdW-DF2's lattice (a = 3.497 Å), and is 6.1 Å thick, with its lowest 50% of atoms held. It's a magnet in rev-vdW-DF2, with up to 0.7 μB on an atom, and the learned potentials that proposed its structures take no spin. In rev-vdW-DF2's tests of this slab with Cl, CO and an adatom, a finer k-mesh than the energies' moved an energy of adsorption by up to 0.01 eV (0.8%), a wider cell (where the site was the same) by 0.007 eV (0.4%), and more held layers by 0.01 eV (0.6%), where the percentages are of those energies' mean size. r²SCAN+rVV10 makes the clean slab a stronger magnet than rev-vdW-DF2 does (0.81 μB an atom against 0.65), and can stand apart on it: counted from CH₄ and H₂, it puts a C atom 0.48 eV higher, against at most 0.13 on the pure metals without spin.", "method": "Plane-wave PAW DFT. rev-vdW-DF2 made the structures and vibrations, from starts that learned potentials proposed, and r²SCAN+rVV10, optB88-vdW and RPBE are single points on those structures. optB88-vdW is close kin to rev-vdW-DF2, so their agreement shows little, and RPBE has no dispersion, so it binds large fragments too weakly. A star marks what is adsorbed. Each fragment is alone in its cell on a clean face, where a film that grows is crowded and rough. Energies are electronic, with no zero-point energy unless they say so. The slab is Ni64, with its lowest 32 atoms held, in a cell of 0.85 nm² by 22.5 Å, with a dipole correction. Its k-mesh is 2×2 shifted for structures and 3×3 shifted for energies, which are extrapolated from a Gaussian smearing of 0.2 eV. Each energy had a search for lower electronic states. rev-vdW-DF2's also tested for a magnet, and the other methods have spin only where it found one. Free molecules and solids were relaxed in rev-vdW-DF2 too, in cells and meshes of their own, and each method has one cutoff for them and the slab. Atoms count as bonded within 1.22 times the sum of their covalent radii plus 0.1 Å, and hollows of different stacking aren't told apart. Wavenumbers are with the slab held still, so by the reduced mass the stretch of a bond to one of its atoms is too low, by up to about half where that atom is much the lighter.", "search": "The learned potential PET-MAD relaxed 112 starts, which were made by docking it at random sites. It then tried 96 changes to the lowest. Another learned potential relaxed 144 more starts. DFT relaxed 5 of the proposed structures.", "known_errors": ["Against 9 binding energies of H, O and small molecules on Ru, Rh and Ir, derived from measurements, the mean absolute error was 0.33 eV (29% of the mean size) in rev-vdW-DF2, 0.49 (43%) in r²SCAN+rVV10, 0.33 (29%) in optB88-vdW and 0.29 (25%) in RPBE. In rev-vdW-DF2, all of them were too strong. RPBE's error is mostly that of NH₃ and two alkanes, which it binds too weakly or not at all. In rev-vdW-DF2, 7 differences between them of over 0.2 eV (0.61 on average) were 25% off, and 100% had the right sign. So rev-vdW-DF2 missed our pass mark (0.2 eV and 25%, with differences under 50% off and 85% right in sign). Trends between faces are barely tested. No measured case had a halogen, a precursor or a large ligand, or was on Mo or a compound.", "A random 75 early fragments were searched again, about three times as hard and from another seed. In rev-vdW-DF2 that found a state over 0.1 eV lower (3% of a mean formation energy) in 6 of them, by at most 0.8 eV. The larger ones among them had had about 50 to 65 starts on PET-MAD, where later ones have 112."], "first_starts_that_became_something_else_on_PET-MAD": {"CH3N(CH2)CCH2* + CH3NC*": 7, "cyclo[C(N(CH2)(CH3))CH2N(CH3)C]*": 4, "cyclo[C(CH2N(C)(CH3))CH2N(CH3)]*": 2, "[CH3][N]1[C][C]2([CH2]1)[CH2][N]2[CH3]*": 1, "others": 2}, "formation_energy_eV": {"reaction": "6 CH4(g) + 2 NH3(g) → CH3N(C)CH2CN(CH2)CH3* + 10 H2(g)", "rev-vdW-DF2": 6.27, "r²SCAN+rVV10": 7.26, "optB88-vdW": 6.29, "RPBE": 9.51, "range": "3.24 eV, 44% of their mean size (0.99 eV without RPBE)", "signs": "agree"}, "in_rev-vdW-DF2": {"bonded": "C to 3 Ni; C to 2 Ni; N to 1 Ni; C to 1 Ni", "bonds_to_the_slab_Å": {"C1–Ni(s)": [1.85, 1.86, 1.87], "C10–Ni(s)": [1.91, 1.98], "N11–Ni(s)": [1.99], "C12–Ni(s)": [1.95]}, "own_bonds_Å": {"C1–N2": 1.36, "N2–C3": 1.46, "N2–C7": 1.48, "C7–C10": 1.54, "C10–N11": 1.46, "N11–C12": 1.47, "N11–C15": 1.48}, "bader_charge_e": -0.62, "bader_charges_e": {"C1": 0.07, "N2": -1.05, "C3": 0.33, "C7": 0.32, "C10": 0.03, "N11": -0.98, "C12": 0.14, "C15": 0.3}, "work_function_eV": {"clean": 5.33, "with_it": 3.58}, "d_band_centre_of_the_bonded_atoms_when_clean_eV": -1.46, "moment_of_the_cell_μB": {"clean": 41.45, "with_it": 38.33}, "largest_move_of_a_slab_atom_Å": 0.15, "wavenumbers_cm-1": "74 113 118 149 173 182 244 258 265 306 325 342 361 418 428 511 551 593 614 674 738 863 888 959 1000 1035 1039 1052 1088 1099 1145 1167 1190 1213 1217 1349 1376 1396 1400 1417 1423 1426 1436 1460 2839 2893 2909 2912 2936 2980 2994 2995 3026 3036", "poses_and_their_eV_above_it_on_the_structures_mesh": [["C to 3 Ni; C to 2 Ni; N to 1 Ni; C to 1 Ni", 0.0], ["C to 3 Ni (×2); N to 1 Ni; C to 1 Ni", 0.02], ["C to 3 Ni; C to 2 Ni; N to 1 Ni; C to 1 Ni", 0.14]], "structure_Å": "C1 0.00 0.00 1.24; N2 0.22 0.35 2.53; C3 0.60 -0.66 3.51; H4 0.31 -0.32 4.52; H5 0.07 -1.59 3.27; H6 1.69 -0.85 3.49; C7 0.82 1.69 2.67; H8 1.92 1.59 2.56; H9 0.61 2.08 3.68; C10 0.33 2.63 1.56; N11 -0.74 3.53 1.95; C12 -0.40 4.96 1.95; H13 -1.23 5.52 2.40; H14 0.55 5.15 2.47; C15 -1.69 3.10 3.00; H16 -2.61 3.70 2.89; H17 -1.94 2.05 2.84; H18 -1.26 3.26 4.00; Ni(s) 1.20 -0.81 0.05; Ni(s) -0.05 1.42 0.05; Ni(s) -1.27 -0.80 0.14; Ni(s) 1.28 3.44 0.12; Ni(s) -1.34 3.49 0.06; Ni(s) -0.06 5.59 0.14"}, "run_times": ["a search for a fragment's poses with the learned potential PET-MAD (82 atoms): 798 s on 16 vCPUs (AMD EPYC).", "relaxations with a learned potential, and not DFT (82 atoms): 22 s on one shared H100.", "rev-vdW-DF2 relaxation of a slab, 6 runs (64 to 82 atoms): 78 to 590 s each on 16 vCPUs (AMD EPYC, Intel Xeon).", "rev-vdW-DF2 single point on a slab, with a search for lower electronic states, 4 runs (64 to 82 atoms): 145 to 362 s each on 16 vCPUs (AMD EPYC, Intel Xeon).", "r²SCAN+rVV10 single point on a slab, with a search for lower electronic states, 2 runs (64 to 82 atoms): 550 to 799 s each on 16 vCPUs (AMD EPYC, Intel Xeon).", "optB88-vdW single point on a slab, with a search for lower electronic states, 2 runs (64 to 82 atoms): 158 to 572 s each on 16 vCPUs (AMD EPYC, Intel Xeon).", "RPBE single point on a slab, with a search for lower electronic states, 2 runs (64 to 82 atoms): 203 to 316 s each on 16 vCPUs (Intel Xeon).", "rev-vdW-DF2 force constants of an adsorbate by finite differences in the DFT code, 3 runs (82 atoms): 657 to 1,304 s each on 16 vCPUs (AMD EPYC, Intel Xeon)."]}